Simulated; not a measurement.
{"formula": "C2H8ClN5O", "space_group": "P-1", "property": "spin–orbit splittings at the band edges", "method": {"name": "r²SCAN with spin–orbit coupling", "program": "dft", "known_error": "In our tests on 11 semiconductors with no atom heavier than tellurium, r²SCAN's split-off energies were typically 5% under the measured ones (in Carrier and Wei, arXiv:cond-mat/0403409), while its gaps are usually too narrow, and its spin splittings have had only one test against measurement (Sakano et al., arXiv:1205.3005)."}, "notes": ["The bands, and so the gap, were made self-consistent with spin–orbit coupling, with no atom moved.", "The crystal has an inversion, which with time reversal keeps every level twofold, so no band's spins are split.", "Coordinates of k are in the reciprocal axes of the conventional cell.", "The remaining notes are on the crystal's structure and ground state.", "In a crystal of molecules, the gap in r²SCAN+rVV10 was typically 35 to 45% narrower than by G₀W₀ in our tests."], "values": {"r²SCAN_gap_without_the_coupling_eV": 4.72, "r²SCAN_gap_with_the_coupling_eV": 4.72, "valence_top_at": "near k = (0.28, 0.06, −0.08)", "conduction_bottom_at": "near k = (0.1, 0.42, 0.35)", "valence_spin_splitting_meV": 0, "valence_spin_splitting_coefficient_α_eV_Å": 0, "conduction_spin_splitting_meV": 0, "conduction_spin_splitting_coefficient_α_eV_Å": 0}, "structure": {"cell": {"a": 6.109, "b": 6.054, "c": 8.733, "alpha": 82.52, "beta": 78.98, "gamma": 82.27}, "sites": [["C", "2i", 0.1267, 0.2143, 0.2111], ["C", "2i", 0.4224, 0.2471, 0.0249], ["H", "2i", 0.0257, 0.1964, 0.3272], ["H", "2i", 0.0432, 0.269, 0.6407], ["H", "2i", 0.2205, 0.2691, 0.8451], ["H", "2i", 0.247, 0.4034, 0.5989], ["H", "2i", 0.2433, 0.7545, 0.982], ["H", "2i", 0.332, 0.7264, 0.167], ["H", "2i", 0.4575, 0.3286, 0.3579], ["H", "2i", 0.5177, 0.0529, 0.3451], ["O", "2i", 0.1937, 0.2712, 0.6641], ["N", "2i", 0.0519, 0.2356, 0.0799], ["N", "2i", 0.2374, 0.2561, 0.9637], ["N", "2i", 0.3554, 0.2201, 0.1831], ["N", "2i", 0.3685, 0.74, 0.047], ["N", "2i", 0.5092, 0.208, 0.2834], ["Cl", "2i", 0.2751, 0.7056, 0.419]], "relaxed_in": "r²SCAN+rVV10", "starting_structure": "a measured one from the Crystallography Open Database"}, "ground_state": {"method": "r²SCAN+rVV10", "program": "dft", "energy_above_hull_meV_per_atom": 189, "magnetic_order": "none"}, "notes_on_the_results": {"notes": ["Without the coupling, neither edge is a threefold level that lies clear of the other bands, so no split-off energy is given.", "The remaining notes are on the crystal's structure and ground state.", "Its volume ends 5% smaller than in the measured structure from which it began. The calculation leaves out thermal and zero-point expansion."]}, "run_times": {"this_property": ["r²SCAN single point, 2 runs (34 atoms): 6 s (32 k-points) and 12 s (144 k-points) on 16 vCPUs (AMD EPYC).", "r²SCAN single point with band energies, 3 runs (34 atoms, 32 k-points): from 9 s (bands at 52 k-points) to 15 s (bands at 131 k-points) on 16 vCPUs, summing to 34 s.", "r²SCAN+SOC single point with band energies (34 atoms, 32 k-points, with a search for the band edges over many further k-points): 14 s on 16 vCPUs (AMD EPYC).", "Together these used 18 vCPU-minutes."]}}